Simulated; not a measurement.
{"what": "The passage of one Sr atom through monolayer 1H-MoS₂ with Re in place of one Mo.", "series": ["Metals through monolayer 1H-MoS₂ with Re in place of one Mo (the metal changes)", "Sr through openings in monolayer 1H-MoS₂ (the opening changes)"], "method": "Plane-wave PAW DFT in our DFT code, with a smooth cutoff about 450 eV, Gaussian smearing of 0.01 eV, a dipole correction and a search for lower electronic states at each minimum and top. Structures, and every value that names no other method, are from r²SCAN+rVV10 on Γ alone, at its own lattice constant. The values of HSE06+rVV10, rev-vdW-DF2, RPBE are single points at those structures, and not their own minima or saddles. HSE06's rVV10 has our DFT code's own fitted damping. RPBE has no dispersion. Each value under energies includes the change that r²SCAN+rVV10 gave on a Γ-centred 3×3 k-mesh. The periodic cell is neutral, with one guest, and the sheet free-standing, with no substrate, metal film or field. Energies are static, with no zero-point or thermal terms, and with collinear spin and no spin–orbit coupling.", "search": "The learned potential PET-MAD-S 1.6 proposed the structures: it dropped the atom on up to ten spots of each face (or of one, where they're alike) and put it at 16 random places in the sheet, all within 2.4 Å of the defect's middle, and relaxed 7 ways through, of which 3 had their minima relaxed in DFT. The minima and tops given here were then relaxed in r²SCAN+rVV10, with every atom free and the cell fixed, the tops by a climbing elastic band. The atom was also dropped into the widest channel in r²SCAN+rVV10 itself. The path is the lowest over all those hops, which may be joined through copies by symmetry. Hops that looked far lower than the highest weren't climbed. No path was tried on which the atom stays behind in place of one of the sheet's, so a lower route may exist. The landings and the path were chosen on the coarser k-mesh. In choosing the deepest minimum, one more within 0.15 eV of the lowest was also compared on the finer one.", "lab_check": "The barriers are unchecked, as we found no measured one for a metal's passage through a known opening. Against related measurements, mostly on supported sheets or bulk crystals, r²SCAN+rVV10 missed two of our marks. Taking a top under the free atom's energy plus 0.3 eV as passable, it gave 4 of 5 reported outcomes (3 of them inferred with DFT's help), but not the only one that was blocked, Au at bilayer silica. For K on graphene it gave a binding 46% (0.46 eV) stronger, and a height just over 7% lower, than those on graphite, against marks of 25% and 7%. It met our marks on 6 bond lengths in graphene's holes (1.2% off on average; 4 are EXAFS fits of N-doped carbon powders) and on adatoms' sites and magnetism (5 of 6 right, but not Co's site).", "known_errors": "The search can miss a lower path or minimum. A second one, with other random starts and twice the effort, moved 5 of 58 random cases' barriers by over 0.1 eV: one down by 0.4 eV (53%), and four up by 8 to 14%. Another learned potential led DFT to a barrier over 0.1 eV lower in 2 of 27 (by 4 to 5%), and to such a deeper minimum in 1 of 28 (by 7% of its binding). Cells about twice as large moved 10 barriers by 0.05 eV on average (1.5% of their mean, but 45% of the smallest), and their binding energies by up to 7%, though the cases that depend most on the k-mesh weren't among them. In 4 cases VASP, on the same structures, differed by up to 0.02 eV in the barrier (at most 8%) and up to 0.13 eV in the binding energy (29% of that one).", "definitions": "A minimum counts if the guest has pulled none of the sheet's atoms from its place and lies within 3.2 Å of the defect's axis, or else only where no other was found. A landing is the lowest such one that an atom dropped from that side relaxed into, which can lie within the sheet, or at which the proposed paths stopped at over 2.1 Å from the middle on that side, if the way from there has the same top. A barrier is the path's top over that landing, so it leaves out the energy to get away again afterwards. The binding energy is the free atom's and the empty sheet's, less that of the deepest minimum that counts, which needn't lie on the path. A height is over the sheet's middle plane, as that lies about the atom. The solid metal is fcc Sr.", "empty_sheet": {"cell": "Mo26S54Re1", "unstrained_lattice_constant_A": 3.172, "faces_are_alike": true, "widest_straight_channel_radius_to_the_nuclei_A": 1.83, "cell_moment_muB": {"r²SCAN+rVV10": 1.0, "HSE06+rVV10": 1.0, "rev-vdW-DF2": 1.0, "RPBE": 1.0}, "about_the_moments": "On the finer k-mesh r²SCAN+rVV10 gives the cell 0.78 μB, so these moments, and the splitting of any levels, come partly from the coarser one.", "highest_filled_and_lowest_empty_level_from_the_upper_vacuum_eV": {"r²SCAN+rVV10": [-4.59, -4.41], "HSE06+rVV10": [-4.72, -4.29]}, "about": "This is the lowest form that was found from starts near the plain cut. One whose atoms have hopped to other sites could be lower.", "largest_move_as_the_opening_relaxed_A": 0.03}, "free_atom_moment_muB": {"r²SCAN+rVV10": 0.0, "HSE06+rVV10": 0.0, "rev-vdW-DF2": 0.0, "RPBE": 0.0}, "energies": {"barrier_from_above_eV": {"r²SCAN+rVV10": 7.76, "HSE06+rVV10": 7.32, "rev-vdW-DF2": 7.44, "RPBE": 7.85}, "binding_energy_eV": {"r²SCAN+rVV10": 2.14, "HSE06+rVV10": 2.14, "rev-vdW-DF2": 1.59, "RPBE": 1.0}, "top_over_the_free_atom_eV": {"r²SCAN+rVV10": 5.62, "HSE06+rVV10": 5.19, "rev-vdW-DF2": 5.85, "RPBE": 6.85}, "deepest_minimum_over_the_solid_metal_eV": {"r²SCAN+rVV10": -0.16}, "top_over_the_solid_metal_eV": {"r²SCAN+rVV10": 7.59}, "deepest_minimum_over_an_adatom_on_the_perfect_sheet_eV": {"r²SCAN+rVV10": -0.38, "HSE06+rVV10": -0.56, "rev-vdW-DF2": -0.29, "RPBE": -0.3}, "top_over_an_adatom_on_the_perfect_sheet_eV": {"r²SCAN+rVV10": 7.37, "HSE06+rVV10": 6.77, "rev-vdW-DF2": 7.15, "RPBE": 7.55}}, "agreement": {"barrier_from_above": "The 4 functionals span 0.53 eV (7% of r²SCAN+rVV10's value), and agree on the sign.", "binding_energy": "The 4 functionals span 1.14 eV (53% of r²SCAN+rVV10's value), and agree on the sign.", "top_over_the_free_atom": "The 4 functionals span 1.66 eV (30% of r²SCAN+rVV10's value), and agree on the sign."}, "rates": {"about": "log₁₀ of the passages a second of an atom at the upper landing, by Arrhenius's law with an assumed, and not calculated, attempt frequency of 10¹³ per second. It leaves out getting away on the far side, and the atom's leaving by easier ways.", "at_100_C": {"r²SCAN+rVV10": -91.8, "HSE06+rVV10": -85.9, "rev-vdW-DF2": -87.5, "RPBE": -93.0, "spread_in_decades": 7.2}, "at_400_C": {"r²SCAN+rVV10": -45.1, "HSE06+rVV10": -41.8, "rev-vdW-DF2": -42.7, "RPBE": -45.8, "spread_in_decades": 4.0}}, "landing_from_above": {"height_A": 3.52, "nearest_neighbours_A": {"S": [2.76, 2.77, 2.78], "Mo": [3.5]}, "guest_hirshfeld_moment_muB": 0.01, "guest_bader_charge_e": 1.57, "largest_move_of_a_sheet_atom_A": 0.26, "cell_moment_muB": {"r²SCAN+rVV10": 1.0, "HSE06+rVV10": 1.0, "rev-vdW-DF2": 1.0, "RPBE": 1.0}, "highest_filled_and_lowest_empty_level_from_the_upper_vacuum_eV": {"r²SCAN+rVV10": [-3.32, -3.01], "HSE06+rVV10": [-3.58, -2.92]}}, "top_of_the_path": {"height_A": -0.0, "nearest_neighbours_A": {"Re": [2.54], "S": [2.59, 2.59, 2.85, 2.85, 3.14, 3.14, 3.18, 3.18], "Mo": [2.66, 3.07, 3.09]}, "guest_hirshfeld_moment_muB": 0.04, "guest_bader_charge_e": 1.16, "sheet_bonds_opened": ["Mo–Re from 3.18 to 3.71 Å", "Mo–Re from 3.18 to 5.09 Å", "Mo–Re from 3.18 to 3.69 Å", "Mo–Re from 3.18 to 5.15 Å", "Re–S from 2.38 to 4.66 Å", "Re–S from 2.38 to 4.66 Å"], "sheet_bonds_made": ["Re–S from 3.99 to 2.41 Å", "Re–S from 3.99 to 2.41 Å"], "largest_move_of_a_sheet_atom_A": 1.76, "cell_moment_muB": {"r²SCAN+rVV10": 1.0, "HSE06+rVV10": 1.0, "rev-vdW-DF2": 1.0, "RPBE": 1.0}, "highest_filled_and_lowest_empty_level_from_the_upper_vacuum_eV": {"r²SCAN+rVV10": [-5.4, -4.97], "HSE06+rVV10": [-5.76, -4.91]}, "energy_of_bending_the_sheet_alone_eV": 8.48}, "path": {"about": "From above to below, in r²SCAN+rVV10, without the finer mesh. Energies count from the landing from above, and the images' include the smearing's entropy.", "steps": [{"minimum_eV": 0.0, "height_A": 3.52, "nearest_neighbours_A": {"S": [2.76, 2.77, 2.78], "Mo": [3.5]}}, {"hop": "climbed", "top_eV": 7.78, "images_height_A": [3.52, 3.58, 3.45, 1.87, -0.0, -1.71, -3.37, -3.6, -3.52], "images_eV": [0.0, 0.22, 0.25, 5.66, 7.78, 5.93, 0.31, 0.24, 0.0], "images_cell_moment_muB": [1.0, 1.0, 1.0, 1.0, 1.0, 1.0, 1.0, 1.0, 1.0]}, {"minimum_eV": 0.0, "height_A": -3.52, "nearest_neighbours_A": {"S": [2.76, 2.77, 2.78], "Mo": [3.5]}}], "crosses_this_far_from_the_axis_A": 0.9, "higher_paths_tops_eV": [8.01, 8.19]}, "structures": {"about": "Cartesian positions in Å, from r²SCAN+rVV10, of the guest and of 24 of the sheet's atoms about its way.", "cell": [[14.276, 8.242, 0.0], [-14.276, 8.242, 0.0], [0.0, 0.0, 17.0]], "empty": ["Mo 3.18 0.01 0.00", "S -3.18 1.84 1.56", "S -3.18 1.84 -1.56", "Re 0.00 0.00 0.00", "S 1.57 -0.91 1.54", "S 1.57 -0.91 -1.54", "Mo -1.60 2.75 0.00", "S 0.00 1.81 1.54", "S 0.00 1.81 -1.54", "S -1.59 4.58 1.56", "Mo 1.60 2.75 0.00", "S 3.18 1.84 1.56", "S 3.18 1.84 -1.56", "Mo -1.58 -2.76 0.00", "S 0.00 -3.67 1.56", "S 0.00 -3.67 -1.56", "Mo 1.58 -2.76 0.00", "S -3.17 -3.66 1.56", "S -3.17 -3.66 -1.56", "S -4.76 -0.91 1.56", "S -4.76 -0.91 -1.56", "Mo -3.18 0.01 0.00", "S -1.57 -0.91 1.54", "S -1.57 -0.91 -1.54"], "landing_from_above": ["Sr -3.13 -0.03 3.54", "Mo 3.20 -0.04 -0.01", "S -3.17 1.89 1.54", "S -3.17 1.82 -1.49", "Re 0.24 -0.09 0.00", "S 1.69 -0.96 1.62", "S 1.67 -0.95 -1.62", "Mo -1.61 2.88 0.01", "S -0.02 1.78 1.50", "S -0.04 1.78 -1.49", "S -1.58 4.65 1.59", "Mo 1.58 2.73 0.00", "S 3.18 1.81 1.55", "S 3.17 1.81 -1.56", "Mo -1.57 -2.74 0.00", "S 0.02 -3.65 1.55", "S 0.01 -3.64 -1.56", "Mo 1.63 -2.73 0.00", "S -3.16 -3.64 1.57", "S -3.17 -3.63 -1.55", "S -4.88 -0.98 1.62", "S -4.82 -0.94 -1.57", "Mo -3.34 -0.04 0.05", "S -1.50 -0.84 1.47", "S -1.56 -0.81 -1.45"], "top_of_the_path": ["Sr -0.85 -0.01 0.00", "Mo 3.60 -0.29 0.00", "S -3.08 1.70 1.49", "S -3.08 1.70 -1.50", "Re 1.51 0.91 0.00", "S 1.73 -0.92 1.53", "S 1.73 -0.92 -1.53", "Mo -1.56 2.98 0.00", "S 0.14 2.16 1.55", "S 0.14 2.16 -1.55", "S -1.57 4.72 1.59", "Mo 1.64 3.32 0.00", "S 3.15 1.81 1.53", "S 3.15 1.81 -1.53", "Mo -1.81 -2.95 0.00", "S -0.07 -3.64 1.53", "S -0.07 -3.64 -1.53", "Mo 1.58 -2.78 0.00", "S -3.37 -3.84 1.56", "S -3.37 -3.84 -1.56", "S -5.02 -1.07 1.60", "S -5.02 -1.07 -1.60", "Mo -3.50 -0.26 0.00", "S -2.16 -1.33 1.81", "S -2.16 -1.33 -1.81"]}, "run_times": ["relaxation with r²SCAN+rVV10 in our DFT code (3 atoms): 6 s on 8 vCPUs (AMD EPYC).", "starting structures, relaxed by the learned potential PET-MAD-S 1.6 (81 atoms): 41 s on 4 vCPUs (AMD EPYC).", "r²SCAN+rVV10 relaxations in our DFT code, with searches for lower electronic states, 11 runs (81 to 82 atoms): 72 to 1,134 s each on 16 vCPUs (AMD EPYC, AMD EPYC 9755, Intel Xeon).", "a search for resting places and paths, by the learned potential PET-MAD-S 1.6 (82 atoms): 1,491 s on 8 vCPUs (AMD EPYC).", "r²SCAN+rVV10 climbing elastic band in our DFT code, with a search for lower electronic states at its top, 3 runs (82 atoms): 2,199 to 4,109 s each on 16 vCPUs (Intel Xeon).", "single points in our DFT code, with searches for lower electronic states, by r²SCAN+rVV10, rev-vdW-DF2, RPBE, 5 runs (1 to 82 atoms): 79 to 2,391 s each on 16 vCPUs (AMD EPYC, AMD EPYC 9755, Intel Xeon, Intel Xeon 6975P-C).", "HSE06+rVV10 single point in our DFT code, started from r²SCAN+rVV10's, with searches for lower electronic states, 2 runs (82 atoms): 55 to 101 s each on one H100.", "single points in our DFT code, with searches for lower electronic states, by r²SCAN+rVV10 (81 atoms): 312 s on 16 vCPUs (Intel Xeon).", "HSE06+rVV10 single point in our DFT code, started from r²SCAN+rVV10's, with searches for lower electronic states, 2 runs (1 to 81 atoms): 13 to 29 s each on one H200.", "r²SCAN+rVV10 relaxation of the solid metal in our DFT code (1 atoms): 110 s on 8 vCPUs (AMD EPYC)."]}